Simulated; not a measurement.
{"formula": "Ti2IrCu", "space_group": "Fm-3m", "property": "Mössbauer parameters", "of": {"nucleus": "193Ir"}, "method": {"name": "r²SCAN", "program": "dft", "known_error": "In our tests its isomer shifts missed 7 measured ones by 0.12 mm/s on average, of a range of 2.5, but none was in an alloy."}, "notes": ["The parameters are for atoms at rest. They are calculated with harder PAW data than usual. Velocities are for the γ ray of 73 keV.", "The isomer shift is against Ir metal, from the density at the nucleus by a straight line that is fitted to the measured shifts of 7 sites. So few sites make the known error itself unsure, and five of them are complex ions, which we calculated in salts of our own choice.", "The values leave out spin–orbit coupling."], "values": {"sites": {"Ir": {"isomer_shift_mm_per_s": 2.39, "quadrupole_splitting_mm_per_s": 0}}}, "structure": {"cell": {"a": 6.158}, "sites": [["Ti", "8c", 0.25, 0.25, 0.25], ["Ir", "4a", 0, 0, 0], ["Cu", "4b", 0.5, 0.5, 0.5]], "relaxed_in": "r²SCAN", "starting_structure": "a calculated one from the Materials Project"}, "ground_state": {"method": "r²SCAN", "program": "dft", "energy_above_hull_meV_per_atom": 39, "magnetic_order": "none"}, "notes_on_the_results": {"notes": ["By Löwdin's projections, Ir's d orbitals hold 7.98 electrons. These counts move charge from anions to cations, so they compare only between sites with like neighbours, and to about 0.03 electron."]}, "run_times": {"this_property": ["r²SCAN single point with electric field gradients, 2 runs (4 atoms, 800 eV cutoff): 25 s (19×19×19 k-mesh) and 46 s (26×26×26 k-mesh) on 4 vCPUs (AMD EPYC).", "r²SCAN single point (4 atoms, 15×15×15 k-mesh): 8 s on 4 vCPUs (AMD EPYC).", "Together these used 5.3 vCPU-minutes."]}}